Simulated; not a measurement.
{"formula": "Ba5Mg18Si13", "space_group": "P-62m", "property": "relaxed structure and formation energy", "method": {"name": "r²SCAN", "program": "dft", "known_error": "On alloys and other crystals with few anions or none in our tests, it missed measured formation enthalpies by 0.05 eV per atom and volumes by 1.5% on average. Its competing phases and elements may have used one too. Put on one zero, their energies agreed within 0.13 meV per atom in nine of ten, but about one magnetic run in fifty ended in another state."}, "notes": ["A learned potential took the relaxation's first steps, and DFT finished it. No distortion of lower symmetry was looked for, except any that an order of spins or orbitals brings, so the crystal may be unstable against one.", "The hull is built from a list of measured and predicted phases of these elements, in the same method. Most of those were relaxed by a learned potential and then loosely by DFT, which in a few left the potential's cell as it was.", "The states at the Fermi level are averaged over about 0.1 eV.", "A label such as Ba1 counts that element's sites, in the structure's order.", "The formation energy is relative to bcc Ba, hcp Mg and diamond Si.", "Our list of phases has no other structure of this formula, so none was compared."], "values": {"formation_energy_eV_per_atom": -0.34, "energy_above_hull_meV_per_atom": 3, "cohesive_energy_eV_per_atom": 3.16, "band_gap_eV": 0.0, "states_at_fermi_level_per_eV_per_atom": 0.11, "unenhanced_sommerfeld_coefficient_mJ_per_K2_per_mol_of_atoms": 0.27, "density_g_per_cm3": 3.02, "volume_Å3_per_atom": 22.75, "magnetic_order": "none", "dimensions_of_bonding": 3, "is_polar": false, "nearest_neighbours_Å": {"Si–Si": 2.41, "Mg–Si": 2.67, "Ba–Si": 3.37}, "neighbours": {"Ba1": "6 Si at 3.45 Å and 9 Mg (6 at 3.66 and 3 at 3.70 Å)", "Ba2": "8 Si (4 at 3.37, 2 at 3.45 and 2 at 3.57 Å) and 8 Mg (2 at 3.54, 4 at 3.60 and 2 at 3.84 Å)", "Mg1": "5 Si (1 at 2.72 and 4 at 3.16 Å) and 8 Mg (2 at 3.19, 2 at 3.26 and 4 at 3.36 Å)", "Mg2": "4 Si (2 at 2.67 and 2 at 2.77 Å), 6 Mg (4 at 3.17 and 2 at 3.26 Å) and 2 Ba at 3.54 Å", "Mg3 and Mg4": "4 Si at 2.73 to 2.83 Å, 5 Mg at 3.06 to 3.36 Å and 3 Ba at 3.60 to 3.84 Å", "Si1": "3 Si at 2.41 Å and 6 Ba at 3.45 Å", "Si2": "7 Mg (1 at 2.72, 4 at 2.82 and 2 at 2.83 Å) and 2 Ba at 3.57 Å", "Si3": "1 Si at 2.41 Å, 4 Mg (2 at 2.77 and 2 at 2.81 Å) and 4 Ba at 3.37 Å", "Si4": "7 Mg (5 at 2.67 to 2.76 and 2 at 3.16 Å) and 2 Ba at 3.45 Å"}, "lowest_mixture_of_other_formulas": [{"formula": "BaMg4Si3", "space_group": "P4/mmm", "share_of_atoms": 0.667, "formation_energy_eV_per_atom": -0.339, "structure_is_from": "the Materials Project"}, {"formula": "Ba5Mg19Si12", "space_group": "P-62m", "share_of_atoms": 0.286, "formation_energy_eV_per_atom": -0.332, "structure_is_by_analogy": true}, {"formula": "BaMgSi", "space_group": "P4/nmm", "share_of_atoms": 0.048, "formation_energy_eV_per_atom": -0.477, "structure_is_from": "the Materials Project"}], "energy_above_that_mixture_meV_per_atom": 3}, "structure": {"cell": {"a": 14.515, "c": 4.489}, "sites": [["Ba", "2c", "1/3", "2/3", 0], ["Ba", "3g", 0.1802, 0, 0.5], ["Mg", "3f", 0.559, 0, 0], ["Mg", "3g", 0.7221, 0, 0.5], ["Mg", "6j", 0.1774, 0.8047, 0], ["Mg", "6k", 0.1218, 0.4837, 0.5], ["Si", "1a", 0, 0, 0], ["Si", "3f", 0.3717, 0, 0], ["Si", "3f", 0.8338, 0, 0], ["Si", "6k", 0.167, 0.6925, 0.5]], "relaxed_in": "r²SCAN", "before_relaxation": {"source": "a calculated one from the Materials Project", "space_group": "P-62m", "cell": {"a": 14.521, "c": 4.499}, "sites": [["Ba", "2c", "1/3", "2/3", 0], ["Ba", "3g", 0.1805, 0, 0.5], ["Mg", "3f", 0.5587, 0, 0], ["Mg", "3g", 0.722, 0, 0.5], ["Mg", "6j", 0.1773, 0.8049, 0], ["Mg", "6k", 0.1223, 0.4842, 0.5], ["Si", "1a", 0, 0, 0], ["Si", "3f", 0.3722, 0, 0], ["Si", "3f", 0.8337, 0, 0], ["Si", "6k", 0.167, 0.6927, 0.5]]}}, "notes_on_the_results": {"notes": ["The relaxed crystal is itself among the listed phases, one from the Materials Project, and the Materials Project or the COD lists a sample in its space group.", "No moments survive from a start with parallel spins."]}, "run_times": {"relaxation_and_ground_state": ["The learned potential PET-MAD, first guess at the structure, which DFT may not use (36 atoms): 13 s on 4 vCPUs (AMD EPYC).", "r²SCAN single point, 4 runs (36 atoms): from 14 s (72 k-points, light settings) to 42 s (72 k-points, spin-polarised, light settings) on 16 vCPUs (AMD EPYC), summing to 2.0 min.", "r²SCAN relaxation (36 atoms, 81 k-points, 5 steps): 40 s on 16 vCPUs (AMD EPYC).", "r²SCAN single point with band energies (36 atoms, 81 k-points, bands at 64 k-points): 55 s on 16 vCPUs (AMD EPYC).", "Together these used 58 vCPU-minutes."]}}